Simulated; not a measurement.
{"guest": "As", "face": "PtSi(011)", "about": "As in place of Pt, from the face inwards. That bears on whether it gathers at the face of a growing film of PtSi, or is buried in it. The face was cut from the crystal with a = 5.66, b = 3.63, c = 5.97 Å, with Si outermost.", "method": "Plane-wave PAW DFT in VASP 6.6.1, with its usual datasets at 450 eV. rev-vdW-DF2 made the structures, from the proposals of the learned potential PET-MAD. RPBE, BEEF-vdW and r²SCAN+rVV10 are single points on those, with all lengths scaled to each one's own lattice. The face is an ideal one, in a small cell with no other defect, and energies are electronic unless they say otherwise. The slab is Pt32Si32, 11.3 Å thick with its lowest 20 atoms held, in a cell of 0.79 nm² by 24.9 Å. Its k-mesh is 3×3 for structures and 4×4 shifted for energies, which are extrapolated from a Gaussian smearing of 0.2 eV, and have a dipole correction. The slab's runs have no spin, and each state was tested for a magnet from one start in rev-vdW-DF2. As the clean slab relaxed, an atom moved by 0.34 Å from the ideal cut. Against rev-vdW-DF2's, lengths are +0.7% in RPBE, +0.5% in BEEF-vdW, -0.5% in r²SCAN+rVV10. The guest is counted from AsH3 less 3/2 H2, in the gas, and the atom that it replaces from solid Pt, which needn't be in equilibrium with this compound.", "search": "One Pt atom was replaced in each of 2 of its planes. At each site, PET-MAD relaxed 32 starts up to 1.5 Å off the site, and DFT the lowest one or two that stayed within 2.4 Å of it and left the other atoms on theirs. Any structure in which whole planes of the film had slid was set aside, even if lower, since these values are for the unfaulted film. The guest may be lower between the atoms, on top of the face, or where a neighbour has filled the site, none of which is sought here, and nor is any barrier.", "known_errors": ["Our check against measurements, mostly quoted ones, had only lone atoms in pure metals, with no halogen and only two on a lattice site. It added the interstitials' zero-point energies. For the deepest H's energy against the enthalpy of solution in the bulk, in 14 cases (H), rev-vdW-DF2 was off by a mean 0.11 eV (24% of their mean size), and by 21% in the changes between them, which met our mark. The first figure is 42% in RPBE, 52% in BEEF-vdW and 23% in r²SCAN+rVV10. For the face's state against the deepest, beside the enthalpy of segregation, in 15 cases (C, S, Si and H), rev-vdW-DF2 was off by a mean 0.29 eV (23% of their mean size), and by 56% in the changes between them, which missed our mark. The first figure is 25% in RPBE, 25% in BEEF-vdW and 30% in r²SCAN+rVV10. Those on a lattice site were off by 0.70 eV (50%) and 0.75 eV (79%), against measurements that we had marked beforehand as weak.", "In random samples, the differences between a case's states and tops moved by a mean 0.01 eV (1% of their mean size) and at most 0.10 eV, in 174 cases, with two more k-points each way in rev-vdW-DF2. Lone atoms' formation energies then moved by a mean 0.01 eV (1% of their mean size) and at most 0.14 eV, in 171 cases. The Bader charges' grid wasn't tested.", "Our DFT code, a second code with its own datasets, differed on the energies between states and tops by a mean 0.02 eV (1% of their mean size) and at most 0.14 eV, in 122 cases, and in r²SCAN+rVV10 by a mean 0.02 eV (1% of their mean size) and at most 0.15 eV, in 122 cases. It didn't repeat the formation energies.", "On lattice sites, a larger slab moved those differences in rev-vdW-DF2 by a mean 0.11 eV (13% of their mean size) and at most 0.53 eV, in 18 cases, and the formation energies by a mean 0.09 eV (5% of their mean size) and at most 0.59 eV, in 20 cases.", "Between the atoms, a larger slab moved those differences in rev-vdW-DF2 by a mean 0.08 eV (4% of their mean size) and at most 0.37 eV, in 9 cases, and the formation energies by a mean 0.05 eV (4% of their mean size) and at most 0.20 eV, in 9 cases.", "With three times the starts, on the same potential, 1 of 119 states and 1 of 15 tops were new or over 0.05 eV lower."], "sites": [{"site_under_the_outermost_atoms_Å": 1.0, "the_guest_lies": "beside or over the vacancy, rather than in it", "formation_energy_eV": {"rev-vdW-DF2": 0.52, "RPBE": 1.05, "BEEF-vdW": 0.65, "r²SCAN+rVV10": 0.83, "range": "0.53 eV, 70% of their mean size", "signs": "agree"}, "energy_over_that_at_4.0_Å_eV": {"rev-vdW-DF2": -1.76, "RPBE": -1.71, "BEEF-vdW": -1.73, "r²SCAN+rVV10": -2.05, "range": "0.34 eV, 19% of their mean size", "signs": "agree"}, "in_rev-vdW-DF2": {"move_off_the_site_Å": 2.0, "height_over_the_clean_face's_outermost_atoms_Å": 0.75, "nearest_neighbours_Å": {"Si": [2.42, 2.45], "Pt": [2.63]}, "bader_charge_e": -0.26, "largest_move_of_a_film_atom_Å": 1.14, "it_and_its_neighbours_Å": "As 0.00 0.00 0.75; Si 0.02 -2.21 -0.25; Si -2.18 -0.40 -0.28; Pt 1.12 1.53 -1.08"}}, {"site_under_the_outermost_atoms_Å": 4.0, "the_guest_lies": "in the site", "formation_energy_eV": {"rev-vdW-DF2": 2.28, "RPBE": 2.76, "BEEF-vdW": 2.38, "r²SCAN+rVV10": 2.87, "range": "0.59 eV, 23% of their mean size", "signs": "agree"}, "in_rev-vdW-DF2": {"move_off_the_site_Å": 0.33, "height_over_the_clean_face's_outermost_atoms_Å": -3.95, "nearest_neighbours_Å": {"Si": [2.39, 2.43, 2.52, 2.56, 2.91], "Pt": [2.77, 2.8]}, "bader_charge_e": -0.37, "largest_move_of_a_film_atom_Å": 0.25, "it_and_its_neighbours_Å": "As 0.00 0.00 -3.95; Si 2.10 -0.47 -2.90; Si 0.51 0.74 -6.20; Si -0.42 2.28 -2.96; Si 0.68 -2.17 -5.12; Pt 1.91 2.00 -4.08; Pt -1.59 -2.30 -4.08; Si -2.65 -0.35 -5.09"}}], "run_times": ["rev-vdW-DF2 single points on a crystal at several volumes in VASP, 2 runs (1 to 8 atoms): 353 to 790 s each on 16 vCPUs (AMD EPYC, Intel Xeon).", "RPBE single points on a crystal at several volumes in VASP, 2 runs (1 to 8 atoms): 21 to 208 s each on 16 vCPUs (AMD EPYC).", "BEEF-vdW single points on a crystal at several volumes in VASP, 2 runs (1 to 8 atoms): 467 to 862 s each on 16 vCPUs (AMD EPYC).", "r²SCAN+rVV10 single points on a crystal at several volumes in VASP, 2 runs (1 to 8 atoms): 132 to 845 s each on 16 vCPUs (AMD EPYC).", "a search with the learned potential PET-MAD, 3 runs (64 atoms): 55 to 73 s each on 16 vCPUs (AMD EPYC, Intel Xeon).", "rev-vdW-DF2 relaxation of a slab in VASP, with the learned potential PET-MAD choosing the steps, 5 runs (64 atoms): 590 to 879 s each on 16 vCPUs (AMD EPYC, Intel Xeon).", "rev-vdW-DF2 single point on a slab in VASP, with Bader's charges by critic2, 3 runs (64 atoms): 338 to 529 s each on 16 vCPUs (AMD EPYC, Intel Xeon).", "RPBE, BEEF-vdW and r²SCAN+rVV10 single points on a slab in VASP, 3 runs (64 atoms): 1,931 to 2,297 s each on 16 vCPUs (AMD EPYC, Intel Xeon).", "rev-vdW-DF2 test for spin in VASP, 3 runs (64 atoms): 1,245 to 6,344 s each on 16 vCPUs (AMD EPYC).", "rev-vdW-DF2 relaxation of a molecule, and its single points in four functionals, in VASP, 2 runs (2 to 4 atoms): 132 to 254 s each on 16 vCPUs (AMD EPYC)."]}